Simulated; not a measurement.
{"formula": "GaAs", "space_group": "F-43m", "property": "surface energy and band edges", "of": {"face": "(3 3 1)", "terminations": ["half a plane of As, with Ga at 0.33 Å beneath it as cut", "half a plane of As, with Ga at 0.97 Å beneath it as cut"]}, "method": {"name": "r²SCAN on a slab", "program": "dft"}, "notes": ["The cut leaves half of one plane on each side, and a face that ends in a whole plane can have very different values. The measurements needn't be of this ending.", "The cut breaks 11.4 Ga–As (2.45 Å) bonds per nm², for the two new faces together.", "The slab's two sides differ, so its energy and stress are their means, and any pair of numbers is in the order of the terminations.", "The slab is bare and stoichiometric. A learned potential (PET-OMat) chose its cut."], "caution": "Some of these results are doubtful; see the notes after them.", "structure": {"cell": {"a": 5.666}, "sites": [["Ga", "4a", 0, 0, 0], ["As", "4c", 0.25, 0.25, 0.25]], "relaxed_in": "r²SCAN", "starting_structure": "a measured one from the Crystallography Open Database", "slab": {"atoms": 64, "thickness_A": 20.8, "surface_cell": {"a": 4.01, "b": 17.46, "gamma": 90.0}}}, "values": {"mean_surface_energy_J_per_m2": null, "ionisation_energy_eV": null, "electron_affinity_eV": null}, "measured": ["The measured ionisation energy is 5.47 eV, on the (110) face, from the photoelectric threshold, on a crystal cleaved in vacuum (quoted by Wojas and Seroczyńska-Wojas, Annales Universitatis Mariae Curie-Skłodowska, Sectio AAA, 1989).", "A measured value depends on the face, and on how clean and flat the surface was."], "ground_state": {"method": "r²SCAN", "program": "dft", "energy_above_hull_meV_per_atom": 0, "magnetic_order": "none"}, "notes_on_the_results": {"notes": ["As cut, the slab has an electric field inside, from a polar cut or from charge that passes between its sides, and it wasn't relaxed. Another termination of this face needn't have one. Such a field tilts a slab's levels, and makes its energy depend on its thickness. So its figures are unreliable, and none is given as a value.", "The remaining notes are on the crystal's structure and ground state.", "At its size, the gap in r²SCAN is typically 20 to 40% too narrow, by our tests, and can be under half the real one."], "on_the_method": {"known_error": "None applies, since it gives no value."}}, "run_times": {"this_property": ["The learned potential PET-OMat, screening and relaxations of candidate slabs, 4 runs (at most 128 atoms): from 18 s (1 face) to 70 s (7 faces) on 16 vCPUs, summing to 2.9 min.", "r²SCAN relaxation in a fixed cell, 4 runs (cell with vacuum): from 39 s (16 atoms, 24 k-points, 3 steps) to 83 s (22 atoms, 24 k-points, 4 steps) on 16 vCPUs, summing to 4.3 min.", "r²SCAN single point, 11 runs: from 11 s (2 atoms, 595 k-points) to 2.6 min (32 atoms, 25 k-points, cell with vacuum) on 4 vCPUs (AMD EPYC), summing to 9.5 min.", "r²SCAN single point, 9 runs: from 19 s (2 atoms, 4,900 k-points) to 20 min (64 atoms, 56 k-points, cell with vacuum) on 16 vCPUs, summing to 49 min.", "r²SCAN single point with band energies, 2 runs (cell with vacuum): 67 s (22 atoms, 35 k-points, bands at 33 k-points) and 1.7 min (32 atoms, 25 k-points, bands at 17 k-points) on 16 vCPUs (AMD EPYC).", "r²SCAN single point with band energies (2 atoms, 7×7×7 k-mesh, bands at 1 k-point): 1 s on 4 vCPUs (AMD EPYC).", "HSE06 single point with band energies (2 atoms, 7×7×7 k-mesh, bands at 1 k-point): 28 s on 16 vCPUs (Intel Xeon).", "HSE06 single point, 2 runs (cell with vacuum): 2.0 min (16 atoms, 12 k-points) and 3.5 min (24 atoms, 9 k-points) on 16 vCPUs (AMD EPYC).", "Together these used 18 vCPU-hours.", "These runs were for 5 cuts of its faces together."]}}